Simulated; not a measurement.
{"formula": "Pb2NbO2(SeO3)2Cl", "space_group": "P2_1", "property": "elastic stiffness", "method": {"name": "r²SCAN, from the stresses under strains of about 1% with the atoms relaxed, at 0 K", "program": "dft", "known_error": "In our tests of r²SCAN on semiconductors and insulators without moments, the bulk modulus was typically 6% from the measured one (167 crystals), and the shear modulus 4%, mostly too high (57)."}, "notes": ["The constants are the independent ones, in Voigt's notation, with x along a and y in the plane of a and b.", "The first three moduli are a polycrystal's, as Hill's means of Reuss's and Voigt's bounds, and they give the sound speeds and the Debye temperature. The hydrostatic bulk modulus is a single crystal's, in the limit of zero pressure. The minimum conductivity is Cahill's estimate of what vibrations alone would carry in the same solid fully disordered, at high temperature, and isn't the crystal's.", "An elastically stable crystal can still have unstable vibrations.", "The values leave out spin–orbit coupling.", "The remaining notes are on the crystal's structure and ground state.", "The gap in r²SCAN is typically 20 to 30% too narrow, by our tests."], "values": {"bulk_modulus_GPa": 36.6, "shear_modulus_GPa": 24.3, "young_modulus_GPa": 59.6, "poisson_ratio": 0.23, "elastically_stable": true, "elastic_constants_GPa": {"C11": 38.9, "C12": 23.0, "C13": 24.5, "C22": 102, "C23": 15.6, "C33": 94.4, "C44": 25.2, "C55": 24.2, "C66": 28.9, "C15": 6.7, "C25": 5.4, "C35": -3.3, "C46": 10.0}, "density_g_per_cm3": 5.86, "hydrostatic_bulk_modulus_GPa": 33.1, "bulk_modulus_bounds_GPa": [33.1, 40.1], "shear_modulus_bounds_GPa": [21.4, 27.1], "universal_anisotropy_index": 1.5, "bulk_over_shear_modulus": 1.51, "young_moduli_along_x_y_z_GPa": [27.2, 88.1, 76.5], "linear_compressibilities_along_x_y_z_per_TPa": [21.5, 4.69, 4.01], "longitudinal_sound_speed_km_per_s": 3.43, "transverse_sound_speed_km_per_s": 2.04, "mean_sound_speed_km_per_s": 2.25, "debye_temperature_K": 262, "minimum_lattice_thermal_conductivity_W_per_m_K": 0.64}, "measured": ["Measured on Pb2NbO2(SeO3)2Cl (monoclinic): density 5.992 g/cm³ (calculated from X-ray cell)."], "structure": {"cell": {"a": 8.656, "b": 5.429, "c": 10.803, "beta": 112.31}, "sites": [["Pb", "2a", 0.1837, 0, 0.202], ["Pb", "2a", 0.3122, 0.4523, 0.5213], ["Nb", "2a", 0.342, 0.4465, 0.9302], ["Se", "2a", 0.1142, 0.9479, 0.7932], ["Se", "2a", 0.483, 0.4443, 0.2715], ["Cl", "2a", 0.1421, 0.9306, 0.4523], ["O", "2a", 0.0918, 0.3998, 0.2654], ["O", "2a", 0.1262, 0.2184, 0.8807], ["O", "2a", 0.1759, 0.7344, 0.923], ["O", "2a", 0.3185, 0.3815, 0.1267], ["O", "2a", 0.3289, 0.505, 0.7648], ["O", "2a", 0.421, 0.6967, 0.3339], ["O", "2a", 0.4383, 0.2198, 0.3672], ["O", "2a", 0.4695, 0.1415, 0.9637]], "relaxed_in": "r²SCAN", "starting_structure": "a measured one from the Crystallography Open Database"}, "ground_state": {"method": "r²SCAN", "program": "dft", "energy_above_hull_meV_per_atom": 0, "magnetic_order": "none"}, "run_times": {"this_property": ["r²SCAN relaxation in a fixed cell for the elastic constants, 9 runs (28 atoms, 50 k-points): from 39 s (2 steps) to 3.6 min (8 steps) on 16 vCPUs (Intel Xeon), summing to 19 min."]}}